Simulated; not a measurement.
{"material": "amorphous SiO₂/largely crystalline HfO₂ with an oxide layer of 75% Sn and 25% Nb", "family": "dipole layers between amorphous silica and largely crystalline hafnia", "design": {"dopant": "Sn", "codopant": "Nb", "share": 25}, "added_cations_1e14_per_cm2": {"Nb": 1.81, "Sn": 5.44}, "method": "Learned potentials made this structure. NEP89 quenched the two films, and PET-MAD relaxed them, and then, with every mass set to 25 u, melted the middle of the stack at 5000 K, held it at 3200 K for 4.5 ps, cooled it to 1400 K in 9 ps and then to 100 K, and relaxed it. r²SCAN at 500 eV (PAW, Γ point, dipole correction) then relaxed it for up to 12 steps, towards 0.12 eV/Å. Atoms tagged 0 stayed where the potentials put them, and those tagged 2 moved as one body. The undoped stacks' and crystalline oxides' values were calculated beforehand in the DFT code, with the same PAW files. A threshold shift is the vacuum step of a blank, which is the same stack with a layer of HfO₂, less this stack's.", "check_against_measurements": "This method missed its check: for six elements, differences between mean shifts were 0.32 V off, where 0.25 was allowed and predicting no change gives 0.44. That supports a large change's direction, and not its size. The other quantities are unchecked. No measured shift was compared for Nb. No measured shift was compared for Sn.", "limits": "There is no silicon channel, gate metal or fixed charge, and the layer was put at the interface by hand. The potentials have no explicit long-range electrostatics. PET-MAD's energies favour large dipoles more than r²SCAN's do, so it probably exaggerates differences between layers. The slab's free faces can set its gap. The melt's height is fixed by an assumed volume for each oxide, which the added thickness mostly repeats.", "note": "This is one small glass. Its step scatters from glass to glass by 0.6 to 1.2 V, depending on the layer, so only the mean of many is a prediction. A state's shares are as the DFT code divides it among the atoms, and another division would give other shares.", "zero_of_the_shifts": "The blank only adds HfO₂ to HfO₂, which should shift nothing, yet its vacuum step lies 0.26 ± 0.05 V from that of the stack with no layer, for an unknown cause. So the zero of these shifts is unsure by about that much, and those from the blank were mostly more negative than the measured ones. This layer's mean shift is negative from the blank and positive from the stack with no layer, so the calculation doesn't show which way it moves a threshold.", "threshold_shift_of_all_cells_V": {"mean": -0.129, "standard_error": 0.076, "cells": 112, "mean_from_the_stack_with_no_layer": 0.129}, "r2SCAN": {"vacuum_step_hafnia_less_silica_eV": -1.42, "slab_gap_eV": 3.026, "highest_filled_state_shares": {"Si": 0.0, "O": 0.96, "Hf": 0.04, "Nb": 0.0, "Sn": 0.0}, "lowest_empty_state_shares": {"Si": 0.03, "O": 0.55, "Hf": 0.04, "Nb": 0.07, "Sn": 0.31}, "threshold_shift_V": -0.497, "largest_force_left_eV_per_angstrom": 0.057, "dopants": {"Nb": {"effective_coordination_number": 4.61, "oxygen_bond_angstrom": 1.91, "share_of_its_oxygens_on_Si": 0.2, "share_of_its_oxygens_on_Hf": 0.5}, "Sn": {"effective_coordination_number": 4.65, "oxygen_bond_angstrom": 2.008, "share_of_its_oxygens_on_Si": 0.42, "share_of_its_oxygens_on_Hf": 0.54}}, "Si_O_Si_bridges": 40, "oxygens_on_one_Si": 16, "O_O_bonds": 0}, "structure_from_the_learned_potentials": {"cell_angstrom": [10.5, 10.5, 29.0], "elements": "Si Si O O Si O Si O O O O O Si O O O Si O O O O Si O O Si O O O O O Si O O O O O O Si O O Si O O O Si O O O O O O Si O Si O O O Si O Si Si O Si Si Si Si Si O Si O Si O O O O Hf O Hf O O Hf O O Hf Hf Hf O Hf Hf O Hf O O O O O O O O Hf Hf O O O Hf Hf O Hf O O O O O Hf O O Hf Hf O O O Hf O O O O O Hf O O O Hf Hf O O O O Hf Hf Hf O O O O O O Nb Sn Sn O Sn O Sn O O O O O O Nb O Sn O O O O O Sn O", "tags": "1110110010101001010011110011100110001110111001110010000001111010000001102221222211111211211112222121222122122211211222111121112111222122112121211111111111111111111111111", "positions_angstrom": [[9.205, 8.759, 11.033], [8.916, 2.362, 13.33], [9.306, 7.665, 9.851], [8.092, 8.083, 7.559], [0.195, 2.75, 8.911], [9.294, 8.022, 12.473], [3.524, 4.917, 7.584], [3.116, 3.634, 6.64], [2.332, 0.343, 10.247], [4.098, 6.416, 5.093], [4.584, 3.688, 13.949], [0.769, 2.7, 5.664], [0.84, 0.507, 10.812], [2.774, 8.664, 6.063], [2.64, 6.227, 7.226], [7.497, 1.442, 9.666], [5.498, 5.743, 5.725], [0.283, 3.962, 9.961], [1.29, 6.825, 5.137], [4.812, 10.078, 5.657], [2.637, 8.292, 9.889], [4.825, 3.599, 9.775], [9.546, 3.683, 12.732], [4.802, 9.704, 10.376], [6.309, 0.128, 5.851], [5.06, 5.32, 7.231], [1.579, 6.144, 11.079], [1.937, 1.314, 14.934], [3.581, 4.422, 9.115], [6.863, 2.955, 7.294], [2.055, 2.389, 6.62], [5.141, 2.2, 9.003], [8.68, 1.29, 12.132], [10.346, 6.828, 7.478], [1.585, 2.335, 8.178], [8.13, 5.674, 8.572], [7.786, 9.635, 10.979], [4.985, 0.597, 13.037], [6.172, 1.066, 12.026], [6.619, 6.899, 5.669], [7.503, 0.763, 11.147], [10.426, 1.452, 9.868], [4.083, 6.903, 11.613], [3.594, 10.123, 8.092], [2.75, 7.057, 5.832], [6.425, 7.127, 9.968], [6.21, 4.414, 9.746], [2.048, 8.286, 12.512], [6.418, 1.572, 5.092], [9.166, 7.465, 5.237], [3.691, 1.48, 12.668], [3.431, 10.082, 6.485], [10.021, 4.987, 5.726], [7.791, 7.989, 5.952], [2.642, 0.963, 6.122], [6.151, 4.342, 5.118], [6.517, 0.387, 7.436], [3.708, 3.122, 12.674], [0.011, 9.642, 10.867], [3.358, 9.733, 9.639], [0.812, 0.659, 13.912], [9.66, 3.036, 7.647], [7.13, 5.698, 9.857], [9.029, 7.041, 8.398], [10.364, 6.546, 5.867], [6.956, 3.012, 5.661], [6.589, 1.735, 8.321], [8.534, 3.008, 5.264], [9.867, 3.431, 6.072], [8.048, 5.481, 11.256], [2.579, 7.375, 11.25], [7.341, 9.453, 5.398], [5.975, 7.381, 23.902], [8.367, 9.13, 21.895], [3.167, 0.38, 23.85], [0.679, 4.564, 11.816], [5.646, 2.131, 22.091], [9.784, 0.377, 22.38], [5.974, 0.381, 23.902], [3.118, 9.132, 21.893], [0.359, 0.078, 18.564], [9.586, 5.692, 17.956], [7.322, 3.635, 19.248], [3.044, 2.067, 19.472], [0.425, 2.26, 16.407], [7.119, 9.13, 23.48], [7.735, 9.184, 14.872], [8.596, 2.178, 19.725], [4.533, 7.381, 22.376], [10.385, 5.979, 13.257], [2.858, 9.163, 19.857], [1.805, 0.592, 19.939], [7.244, 0.706, 19.406], [5.646, 5.63, 22.09], [3.117, 2.132, 21.893], [0.725, 0.377, 23.906], [3.117, 5.634, 21.893], [0.08, 0.14, 16.507], [8.415, 3.881, 23.854], [8.69, 5.534, 19.636], [1.871, 5.628, 23.48], [5.974, 3.882, 23.904], [0.396, 9.129, 22.092], [2.076, 3.768, 19.44], [7.12, 5.63, 23.481], [1.87, 2.128, 23.48], [2.007, 6.924, 15.46], [7.12, 2.129, 23.481], [0.725, 3.878, 23.908], [3.166, 3.88, 23.849], [3.905, 9.048, 18.168], [3.718, 7.354, 20.292], [8.367, 2.132, 21.896], [3.534, 7.541, 16.793], [9.652, 3.873, 20.319], [3.167, 7.381, 23.852], [9.783, 7.378, 22.381], [4.534, 3.881, 22.376], [4.313, 0.326, 20.22], [6.877, 6.075, 18.86], [5.183, 7.33, 15.772], [3.045, 5.524, 19.583], [0.395, 5.628, 22.094], [5.977, 10.102, 16.753], [1.209, 8.854, 18.841], [2.004, 6.428, 18.055], [0.394, 2.129, 22.096], [5.62, 10.328, 18.645], [4.35, 5.802, 17.998], [1.936, 1.496, 17.55], [0.727, 7.378, 23.905], [1.872, 9.127, 23.48], [9.783, 3.878, 22.381], [6.081, 3.969, 16.681], [8.416, 7.381, 23.855], [8.416, 0.379, 23.853], [4.603, 4.011, 19.916], [8.258, 9.114, 19.796], [4.534, 0.382, 22.378], [5.76, 9.098, 15.095], [5.645, 9.131, 22.09], [9.786, 2.05, 18.076], [8.367, 5.632, 21.896], [9.285, 7.387, 20.26], [7.6, 2.511, 14.252], [7.602, 5.362, 14.377], [5.853, 4.642, 18.433], [0.825, 7.666, 13.896], [3.552, 0.734, 16.183], [6.454, 8.69, 19.389], [9.288, 9.252, 15.989], [5.096, 0.823, 14.678], [6.338, 3.908, 14.758], [10.038, 1.672, 14.408], [4.39, 1.558, 17.85], [0.316, 9.637, 14.205], [6.794, 7.351, 12.79], [0.673, 4.146, 16.104], [9.622, 0.302, 20.221], [8.314, 6.287, 12.904], [3.51, 9.336, 15.653], [0.561, 6.016, 16.731], [9.103, 9.283, 17.995], [2.209, 3.694, 12.688], [0.993, 1.014, 12.361], [10.017, 7.425, 15.566], [4.475, 3.498, 11.326], [5.558, 8.179, 11.409], [5.096, 9.453, 13.058]]}, "structure_after_r2SCAN": {"cell_angstrom": [10.5, 10.5, 29.0], "elements": "Si Si O O Si O Si O O O O O Si O O O Si O O O O Si O O Si O O O O O Si O O O O O O Si O O Si O O O Si O O O O O O Si O Si O O O Si O Si Si O Si Si Si Si Si O Si O Si O O O O Hf O Hf O O Hf O O Hf Hf Hf O Hf Hf O Hf O O O O O O O O Hf Hf O O O Hf Hf O Hf O O O O O Hf O O Hf Hf O O O Hf O O O O O Hf O O O Hf Hf O O O O Hf Hf Hf O O O O O O Nb Sn Sn O Sn O Sn O O O O O O Nb O Sn O O O O O Sn O", "tags": "1110110010101001010011110011100110001110111001110010000001111010000001102221222211111211211112222121222122122211211222111121112111222122112121211111111111111111111111111", "positions_angstrom": [[9.17, 8.732, 11.029], [8.838, 2.344, 13.25], [9.286, 7.635, 9.859], [8.092, 8.083, 7.559], [0.183, 2.722, 8.89], [9.272, 7.978, 12.461], [3.524, 4.917, 7.584], [3.116, 3.634, 6.64], [2.299, 0.275, 10.215], [4.098, 6.416, 5.093], [4.442, 3.599, 13.907], [0.769, 2.7, 5.664], [0.804, 0.47, 10.751], [2.774, 8.664, 6.063], [2.64, 6.227, 7.226], [7.495, 1.429, 9.651], [5.498, 5.743, 5.725], [0.244, 3.924, 9.941], [1.29, 6.825, 5.137], [4.812, 10.078, 5.657], [2.625, 8.229, 9.834], [4.811, 3.578, 9.759], [9.409, 3.689, 12.647], [4.786, 9.648, 10.329], [6.309, 0.128, 5.851], [5.06, 5.32, 7.231], [1.539, 6.1, 11.058], [1.869, 1.286, 14.823], [3.578, 4.425, 9.113], [6.863, 2.955, 7.294], [2.055, 2.389, 6.62], [5.129, 2.182, 8.986], [8.652, 1.246, 12.075], [10.346, 6.828, 7.478], [1.585, 2.335, 8.178], [8.13, 5.674, 8.572], [7.749, 9.591, 10.951], [4.925, 0.543, 12.945], [6.135, 1.024, 11.974], [6.619, 6.899, 5.669], [7.47, 0.717, 11.11], [10.397, 1.395, 9.79], [4.042, 6.857, 11.592], [3.594, 10.123, 8.092], [2.75, 7.057, 5.832], [6.362, 7.086, 9.89], [6.207, 4.374, 9.746], [2.003, 8.262, 12.443], [6.418, 1.572, 5.092], [9.166, 7.465, 5.237], [3.626, 1.404, 12.552], [3.431, 10.082, 6.485], [10.021, 4.987, 5.726], [7.791, 7.989, 5.952], [2.642, 0.963, 6.122], [6.151, 4.342, 5.118], [6.517, 0.387, 7.436], [3.618, 3.043, 12.6], [-0.028, 9.613, 10.851], [3.337, 9.679, 9.611], [0.738, 0.655, 13.806], [9.66, 3.036, 7.647], [7.105, 5.676, 9.824], [9.029, 7.041, 8.398], [10.364, 6.546, 5.867], [6.956, 3.012, 5.661], [6.589, 1.735, 8.321], [8.534, 3.008, 5.264], [9.867, 3.431, 6.072], [8.012, 5.485, 11.223], [2.545, 7.33, 11.206], [7.341, 9.453, 5.398], [5.788, 7.251, 23.697], [8.181, 9.0, 21.69], [2.981, 0.25, 23.645], [0.611, 4.533, 11.781], [5.459, 2.001, 21.886], [9.598, 0.247, 22.175], [5.788, 0.251, 23.698], [2.931, 9.002, 21.688], [0.224, -0.015, 18.377], [9.388, 5.602, 17.738], [7.118, 3.494, 19.109], [2.883, 1.948, 19.318], [0.313, 2.235, 16.292], [6.932, 9.0, 23.275], [7.614, 9.153, 14.68], [8.433, 2.063, 19.537], [4.346, 7.251, 22.171], [10.31, 5.918, 13.207], [2.704, 9.038, 19.65], [1.648, 0.459, 19.768], [7.103, 0.56, 19.236], [5.459, 5.5, 21.885], [2.93, 2.002, 21.688], [0.539, 0.247, 23.701], [2.93, 5.504, 21.688], [-0.055, 0.11, 16.327], [8.229, 3.751, 23.649], [8.505, 5.421, 19.434], [1.684, 5.498, 23.276], [5.788, 3.752, 23.699], [0.209, 8.999, 21.888], [1.889, 3.631, 19.285], [6.933, 5.5, 23.276], [1.684, 1.998, 23.276], [1.836, 6.894, 15.301], [6.933, 1.999, 23.276], [0.538, 3.748, 23.704], [2.979, 3.75, 23.644], [3.796, 8.9, 17.997], [3.533, 7.219, 20.09], [8.18, 2.002, 21.691], [3.388, 7.419, 16.628], [9.473, 3.763, 20.113], [2.98, 7.251, 23.647], [9.596, 7.248, 22.176], [4.347, 3.751, 22.171], [4.151, 0.187, 20.028], [6.692, 5.94, 18.665], [5.037, 7.215, 15.61], [2.847, 5.391, 19.394], [0.208, 5.498, 21.889], [5.902, 9.975, 16.603], [1.101, 8.759, 18.545], [1.82, 6.304, 17.881], [0.208, 1.999, 21.891], [5.485, 10.189, 18.48], [4.169, 5.661, 17.819], [1.806, 1.422, 17.417], [0.54, 7.248, 23.7], [1.685, 8.997, 23.275], [9.596, 3.748, 22.176], [5.914, 3.781, 16.558], [8.229, 7.251, 23.65], [8.23, 0.249, 23.648], [4.408, 3.869, 19.754], [8.113, 9.003, 19.597], [4.348, 0.252, 22.173], [5.641, 8.979, 14.96], [5.459, 9.001, 21.885], [9.636, 1.975, 17.904], [8.18, 5.502, 21.691], [9.128, 7.259, 20.05], [7.52, 2.435, 14.176], [7.443, 5.272, 14.302], [5.666, 4.495, 18.286], [0.683, 7.67, 13.74], [3.448, 0.654, 16.027], [6.319, 8.548, 19.205], [9.146, 9.243, 15.804], [5.002, 0.768, 14.583], [6.215, 3.79, 14.658], [9.983, 1.685, 14.298], [4.264, 1.438, 17.695], [0.218, 9.641, 14.056], [6.765, 7.33, 12.734], [0.56, 4.111, 15.941], [9.478, 0.192, 20.026], [8.254, 6.215, 12.898], [3.396, 9.256, 15.502], [0.376, 5.977, 16.543], [8.975, 9.199, 17.8], [2.122, 3.612, 12.603], [0.942, 1.038, 12.27], [9.834, 7.406, 15.388], [4.447, 3.458, 11.303], [5.523, 8.115, 11.348], [5.016, 9.404, 12.956]]}, "run_times": ["melt and quench of 2 cells with the learned potential PET-MAD, 64 runs (169 atoms): 3,264 to 5,570 s each on 4 vCPUs (AMD EPYC, Intel Xeon).", "r²SCAN relaxation, 126 runs (169 atoms): 157 to 1,310 s each on 16 vCPUs (AMD EPYC, Intel Xeon).", "HSE06 single point, 3 runs (169 atoms): 434 to 859 s each on 16 vCPUs (AMD EPYC, Intel Xeon)."]}